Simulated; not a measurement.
{"formula": "Pd6Au5S", "space_group": "Immm", "property": "electric field gradients and quadrupole couplings", "method": {"name": "r²SCAN", "program": "dft", "known_error": "These runs use's own PAW data, which differ from the ground state's."}, "notes": ["The gradients are for atoms at rest. Vzz is the tensor's principal value of largest size. A coupling is the size of eQVzz/h, for the isotope's tabulated quadrupole moment Q (Stone, IAEA, INDC(NDS)-0833, 2021). A site's number counts its element's sites in the structure's order.", "Spin–orbit coupling is left out, which can move the gradients at and beside Au. In our tests it moved some heavy elements' by next to nothing, and Bi's in Bi₂Se₃ by over half."], "caution": "Some of these results are doubtful; see the notes after them.", "structure": {"cell": {"a": 4.396, "b": 6.986, "c": 12.543}, "sites": [["Pd", "4g", 0, 0.2985, 0], ["Pd", "8l", 0, 0.2137, 0.3516], ["Au", "2b", 0, 0.5, 0.5], ["Au", "4i", 0, 0, 0.1515], ["Au", "4j", 0.5, 0, 0.2946], ["S", "2c", 0.5, 0.5, 0]], "relaxed_in": "r²SCAN", "starting_structure": "a guess, made by putting other elements into a known structure and scaling its cell"}, "values": {"sites": {"Pd1": {"Vzz_1e21_V_per_m2": null}, "Pd2": {"Vzz_1e21_V_per_m2": null}, "Au1": {"Vzz_1e21_V_per_m2": 3.29, "asymmetry": 0.79, "Vzz_axis": "along b", "isotope": "197Au", "quadrupole_coupling_size_MHz": 43.5, "highest_NQR_line_MHz": 23.9}, "Au2": {"Vzz_1e21_V_per_m2": 4.1, "asymmetry": 0.0, "Vzz_axis": "along b", "isotope": "197Au", "quadrupole_coupling_size_MHz": 54.2, "highest_NQR_line_MHz": 27.1}, "Au3": {"Vzz_1e21_V_per_m2": -9.64, "asymmetry": 0.13, "Vzz_axis": "along a", "isotope": "197Au", "quadrupole_coupling_size_MHz": 128, "highest_NQR_line_MHz": 63.9}, "S": {"Vzz_1e21_V_per_m2": 0.99, "asymmetry": 0.55, "isotope": "33S", "quadrupole_coupling_size_MHz": 1.67, "highest_NQR_line_MHz": 0.875}}}, "ground_state": {"method": "r²SCAN", "program": "dft", "energy_above_hull_meV_per_atom": 56, "magnetic_order": "none"}, "notes_on_the_results": {"notes": ["In 10²¹ V/m², Vzz comes out as +2.96 (asymmetry 0.42) at Pd1 and +5.5 (asymmetry 0.17) at Pd2. That isn't given as a value, since it's what is left of large parts that cancel, on which our codes have disagreed.", "By Löwdin's projections in the DFT code, Au1's d orbitals hold 9.75 electrons, and dxy + dx²−y² − (dxz + dyz)/2 − dz² is +0.02, with z along the axis of Vzz; Au2's d orbitals hold 9.78 electrons, and dxy + dx²−y² − (dxz + dyz)/2 − dz² is −0.02, with z along the axis of Vzz; Au3's d orbitals hold 9.75 electrons, and dxy + dx²−y² − (dxz + dyz)/2 − dz² is 0.00, with z along the axis of Vzz. These counts move charge from anions to cations, so they compare only between sites with like neighbours, and to about 0.03 electron. A positive imbalance makes Vzz more positive, but uneven p orbitals, which aren't counted, often outweigh it.", "The gradient at Au1, Au2 and Au3 is less sure than the known error says. Those of linear gold(I) were 11 to 38% too small, and those of square-planar gold(III) up to 1.9 mm/s off, most of all where the measured one is near zero.", "At S, a coarser mesh of k-points may change the gradient by up to a quarter, or by 0.04 × 10²¹ V/m² where it is small."]}, "run_times": {"this_property": ["r²SCAN single point with electric field gradients (12 atoms, 1,080 k-points): 3.6 min on 4 vCPUs (Intel Xeon).", "r²SCAN single point with electric field gradients on a coarser k-mesh as a check (12 atoms, 480 k-points): 54 s on 4 vCPUs (Intel Xeon).", "r²SCAN single point (12 atoms, 480 k-points): 20 s on 16 vCPUs (Intel Xeon).", "Together these used 23 vCPU-minutes."]}}